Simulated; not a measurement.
{"formula": "Ag2MgSiS4", "space_group": "I-4", "property": "phonon spectrum", "method": {"name": "harmonic phonons by finite displacements in r²SCAN", "program": "The DFT code for the forces and phonopy 4.13 for the interpolation, with our own scripts for the force constants and sums", "known_error": "In our tests of r²SCAN on insulators without moments, the highest optical frequency at Γ, without any longitudinal shift, was typically 1.3% from the measured one (91 crystals) and the entropy at 298 K 1.2% (62), with nine in ten within about 6 and 4%, but one soft polar mode was 30% too low."}, "notes": ["The force constants are from frozen waves at 4 distinct wavevectors, on a superlattice that is at least 11 Å across.", "The LO–TO splitting is from Born charges and ε∞ found by perturbation theory with r²SCAN.", "The optical frequencies at Γ are without the shift of the longitudinal modes.", "The sums over the modes are given whether or not the crystal survives to each temperature, and leave out anharmonicity and thermal expansion.", "An instability between the calculated wavevectors could be missed, as could a weak one to a uniform strain.", "The Debye temperature is that of a Debye spectrum with the same mean frequency, and can lie far from the usual one, which rests on the sound waves.", "The dispersion's lines are in the reciprocal axes of the conventional cell, and run from Γ up to the wave that doubles the primitive cell. A point with * is interpolated, which is least sure for the lowest branches, and can make a real mode imaginary. At ζ = 0 the longitudinal modes have their shift for that direction.", "Wavevectors q are in the reciprocal axes of the conventional cell.", "The remaining notes are on the crystal's structure and ground state.", "r²SCAN puts Cu's and Ag's filled d levels too high, so such a compound's gap is typically 0.6 to 1.1 eV too narrow, and can close."], "values": {"has_imaginary_modes": false, "highest_frequency_cm-1": 534, "optical_frequencies_at_gamma_cm-1": [32, 32, 55, 80, 110, 110, 182, 182, 221, 240, 240, 243, 255, 258, 349, 349, 352, 396, 492, 497, 497], "highest_longitudinal_frequency_at_gamma_cm-1": 534, "frequencies_at_zone_boundary_cm-1": {"q = (1/2, 0, 1/2)": [33, 37, 46, 55, 61, 70, 106, 125, 146, 150, 174, 208, 225, 235, 240, 261, 273, 336, 348, 360, 406, 495, 506, 526], "q = (0, 0, 1)": [34, 34, 49, 49, 49, 49, 122, 122, 167, 170, 178, 178, 228, 228, 238, 245, 290, 329, 357, 357, 413, 504, 504, 526], "q = (1/2, 1/2, 0)": [38, 38, 43, 48, 51, 56, 111, 123, 149, 165, 179, 209, 214, 221, 239, 263, 303, 316, 346, 357, 411, 509, 511, 515]}, "dispersion_cm-1": {"(ζ, 0, 0)": {"ζ = 0": [0, 0, 0, 32, 32, 55, 80, 110, 113, 182, 189, 221, 240, 242, 243, 255, 257, 349, 352, 364, 396, 492, 497, 534], "ζ = 1/4*": [26, 32, 34, 43, 55, 62, 90, 113, 116, 166, 185, 218, 232, 237, 244, 260, 265, 344, 351, 360, 400, 493, 501, 531], "ζ = 1/2*": [35, 41, 44, 53, 63, 70, 111, 124, 133, 151, 178, 206, 231, 236, 238, 259, 274, 332, 351, 360, 406, 496, 508, 524], "ζ = 3/4*": [37, 42, 48, 48, 55, 58, 117, 126, 151, 163, 175, 194, 229, 233, 237, 252, 284, 325, 356, 360, 410, 503, 512, 517], "ζ = 1": [34, 34, 49, 49, 49, 49, 122, 122, 167, 170, 178, 178, 228, 228, 238, 245, 290, 329, 357, 357, 413, 504, 504, 526]}, "(ζ, ζ, 0)": {"ζ = 0": [0, 0, 0, 32, 32, 55, 80, 110, 113, 182, 189, 221, 240, 242, 243, 255, 257, 349, 352, 364, 396, 492, 497, 534], "ζ = 1/8*": [21, 23, 34, 37, 46, 57, 85, 111, 114, 178, 182, 221, 232, 240, 244, 259, 263, 346, 351, 362, 399, 492, 500, 531], "ζ = 1/4*": [32, 36, 40, 43, 61, 70, 102, 114, 124, 161, 180, 216, 219, 235, 243, 264, 274, 339, 348, 359, 404, 496, 506, 525], "ζ = 3/8*": [37, 39, 43, 45, 57, 63, 110, 121, 143, 159, 179, 211, 212, 228, 240, 264, 290, 327, 346, 358, 409, 503, 512, 517], "ζ = 1/2": [38, 38, 43, 48, 51, 56, 111, 123, 149, 165, 179, 209, 214, 221, 239, 263, 303, 316, 346, 357, 411, 509, 511, 515]}, "(0, 0, ζ)": {"ζ = 0": [0, 0, 0, 32, 32, 55, 80, 110, 110, 182, 182, 236, 240, 240, 243, 257, 257, 349, 349, 364, 396, 497, 497, 527], "ζ = 1/4*": [13, 13, 33, 35, 35, 56, 85, 111, 111, 182, 182, 228, 238, 238, 243, 255, 264, 350, 350, 358, 400, 498, 498, 527], "ζ = 1/2*": [24, 24, 42, 42, 46, 55, 107, 114, 114, 181, 181, 213, 234, 234, 241, 251, 275, 345, 353, 353, 407, 501, 501, 526], "ζ = 3/4*": [31, 31, 47, 47, 49, 52, 119, 119, 139, 179, 179, 193, 230, 230, 239, 247, 285, 334, 356, 356, 412, 503, 503, 526], "ζ = 1": [34, 34, 49, 49, 49, 49, 122, 122, 167, 170, 178, 178, 228, 228, 238, 245, 290, 329, 357, 357, 413, 504, 504, 526]}}, "density_of_states": {"bin_width_cm-1": 40, "percent_of_modes": [8, 17, 6, 8, 7, 14, 9, 2, 12, 1, 4, 0, 10, 3]}, "mean_frequency_cm-1": 225, "mean_frequency_by_element_cm-1": {"Ag": 66, "Mg": 254, "Si": 385, "S": 258}, "debye_temperature_of_the_mean_frequency_K": 432, "widest_gap_cm-1": 79, "branch_groups": [{"branches": 6, "range_cm-1": [0, 72], "kinetic_energy_percent": {"Ag": 84, "S": 12}}, {"branches": 11, "range_cm-1": [80, 303], "kinetic_energy_percent": {"S": 70, "Mg": 13}}, {"branches": 3, "range_cm-1": [315, 364], "kinetic_energy_percent": {"S": 53, "Mg": 45}}, {"branches": 1, "range_cm-1": [396, 413], "kinetic_energy_percent": {"S": 87, "Mg": 13}}, {"branches": 3, "range_cm-1": [492, 534], "kinetic_energy_percent": {"Si": 63, "S": 37}}], "zero_point_energy_meV_per_atom": 41.9, "vibrational_free_energy_meV_per_atom": {"50 K": 41, "100 K": 36, "200 K": 17, "298 K": -12, "600 K": -140, "1000 K": -369}, "vibrational_entropy_J_per_K_mol_atoms": {"50 K": 5.7, "100 K": 12.6, "200 K": 23.8, "298 K": 32.1, "600 K": 48.4, "1000 K": 60.8}, "isochoric_heat_capacity_J_per_K_mol_atoms": {"50 K": 7.3, "100 K": 13.0, "200 K": 19.4, "298 K": 21.9, "600 K": 24.1, "1000 K": 24.6}, "isochoric_specific_heat_at_298_K_J_per_g_K": 0.443, "mean_on_site_force_constant_N_per_m": {"Ag": 43, "Mg": 110, "Si": 292, "S": 154}, "rms_displacement_along_one_axis_at_298_K_Å": {"Ag": 0.176, "Mg": 0.125, "Si": 0.1, "S": 0.121}, "rms_displacement_along_one_axis_at_0_K_Å": {"Ag": 0.056, "Mg": 0.061, "Si": 0.049, "S": 0.054}, "rms_displacement_by_axis_at_298_K_Å": {"Ag": {"c": 0.18, "perpendicular to c": 0.174}, "Mg": {"c": 0.123, "perpendicular to c": 0.125}, "Si": {"c": 0.101, "perpendicular to c": 0.099}, "S": {"c": 0.127, "perpendicular to c": 0.117}}}, "structure": {"cell": {"a": 5.714, "c": 10.617}, "sites": [["Ag", "2a", 0, 0, 0], ["Ag", "2c", 0, 0.5, 0.25], ["Mg", "2b", 0, 0, 0.5], ["Si", "2d", 0, 0.5, 0.75], ["S", "8g", 0.2088, 0.276, 0.6348]], "relaxed_in": "r²SCAN", "starting_structure": "a calculated one from the Alexandria database"}, "ground_state": {"method": "r²SCAN", "program": "dft", "energy_above_hull_meV_per_atom": 6, "magnetic_order": "none"}, "notes_on_the_results": {"notes": ["The zone's boundary is listed only where a wave doubles the cell. The softest mode there has 81% of its kinetic energy on Ag and 15% on S. Ag moves furthest."]}, "run_times": {"this_property": ["r²SCAN single point, 15 runs (8 atoms, 128 k-points): 13 to 41 s each on 4 vCPUs, summing to 4.9 min.", "r²SCAN single point, 44 runs (16 atoms, 64 k-points): 8 to 24 s each on 16 vCPUs, summing to 8.7 min.", "r²SCAN DFPT permittivity and Born charges with their ground state (8 atoms, 5×5×5 k-mesh, further k-points of its own for the field's response): 17 s on 16 vCPUs (AMD EPYC).", "phonopy, phonon spectrum and thermal properties from given force constants (8 atoms): 2 s on 4 vCPUs (Intel Xeon).", "phonopy, phonon density of states from given force constants (8 atoms): 2 s on 4 vCPUs (Intel Xeon).", "phonopy, phonon dispersion from given force constants (8 atoms): 2 s on 4 vCPUs (Intel Xeon).", "Together these used 2.7 vCPU-hours."]}}